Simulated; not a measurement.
{"formula": "Na17Ba14CaN6", "space_group": "P-1", "property": "magnetic moments under pressure", "method": {"name": "r²SCAN, from cells of slightly less and more volume with the shape and atoms relaxed, at 0 K", "program": "dft", "known_error": "In our tests of r²SCAN on three strongly magnetic metals, the net moment's fall with pressure was within 12% of the measured one in two of them, but three times too small in YFe₂, and in 29 crystals whose d ln m/d ln V was 1 or more, another meta-GGA found no magnetic order in half, and typically differed by a factor of two in the rest."}, "caution": "The crystal's structure or ground state is in some doubt; see the notes after the results.", "structure": {"cell": {"a": 11.222, "b": 11.984, "c": 13.642, "alpha": 67.08, "beta": 68.48, "gamma": 79.41}, "sites": [["Na", "1a", 0, 0, 0], ["Na", "2i", 0.045, 0.8187, 0.8044], ["Na", "2i", 0.0991, 0.3582, 0.515], ["Na", "2i", 0.1261, 0.893, 0.266], ["Na", "2i", 0.1488, 0.0298, 0.5029], ["Na", "2i", 0.163, 0.6909, 0.5562], ["Na", "2i", 0.2345, 0.0983, 0.7074], ["Na", "2i", 0.3634, 0.4059, 0.6026], ["Na", "2i", 0.4155, 0.9056, 0.3138], ["Ba", "2i", 0.0407, 0.6163, 0.173], ["Ba", "2i", 0.2664, 0.5216, 0.9046], ["Ba", "2i", 0.2804, 0.3129, 0.1943], ["Ba", "2i", 0.3359, 0.1635, 0.9622], ["Ba", "2i", 0.3744, 0.7777, 0.9453], ["Ba", "2i", 0.3909, 0.5712, 0.2297], ["Ba", "2i", 0.4765, 0.7845, 0.6226], ["Ca", "1e", 0.5, 0.5, 0], ["N", "2i", 0.2681, 0.5607, 0.0917], ["N", "2i", 0.4239, 0.3277, 0.9763], ["N", "2i", 0.4876, 0.6414, 0.8077]], "relaxed_in": "r²SCAN", "starting_structure": "a calculated one from the Materials Project"}, "values": {"log_moment_slope_with_log_volume": 1.06, "hydrostatic_bulk_modulus_GPa": 8.7}, "ground_state": {"method": "r²SCAN", "program": "dft", "energy_above_hull_meV_per_atom": 0, "magnetic_order": "ferromagnetic", "kind_of_order_is_decided_in_this_method": false}, "notes_on_the_results": {"notes": ["With 2% less and more volume (steps of 0.02 in ln V), and the shape and atoms relaxed, in the same magnetic order, the pressure changes by +0.18 and −0.17 GPa, which is a bulk modulus of 8.7 GPa. Each 1% of volume changes a by 0.30%, b by 0.36% and c by 0.36%, and the angles too.", "The integral of the spin density's size, which is 0.14 μB per atom, changes by −2.15% when squeezed and by +2.09% when stretched, so d ln m/d ln V is 1.06. The net moment changes by +0.064 and −0.046 μB per formula unit.", "The remaining notes are on the crystal's structure and ground state.", "The magnetic order is undecided, since a rougher run with opposed spins, which are slight within the atomic spheres, ended near or below parallel spins and wasn't followed up. DFT often gives a metal weak moments that the real one lacks, so this one's may not be real."]}, "run_times": {"this_property": ["r²SCAN relaxation in a fixed cell, 11 runs (38 atoms, 72 k-points, spin-polarised): from 13 min to 64 min (both of those: 3 steps) on 16 vCPUs, summing to 6.0 h."]}}